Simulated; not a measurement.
{"formula": "Tl3Y2PuSe6", "space_group": "C2/m", "property": "magnetic ground state among collinear orders", "method": {"name": "r²SCAN+rVV10", "program": "dft", "known_error": "On compounds of Ce, Yb and the actinides in our tests, it told rightly whether a magnet has a net moment or is an antiferromagnet in 29 of 41, and gave moments to 30 of 43 that have no magnetic order."}, "notes": ["The moments are spins alone, and a site's is that within a sphere whose radius is about 0.4 of its atom's shortest bond.", "The values with spin–orbit coupling rest on a further run, with no atom moved and the spins started along c. All the others leave it out. A small change in an actinide's spin doesn't show that the coupling matters little.", "A partly filled 5f shell has several states in r²SCAN, and a calculation can end in one that is up to 0.1 eV per atom above the lowest, with another gap and another ranking of the magnetic orders.", "The moments on plutonium are the spins alone, without the orbital moment, which opposes the spin and is usually as large or larger. The real moments on plutonium, and their order, may be quite different, or they may vanish. With five 5f electrons plutonium's real moment is about 1 μB at most, and with six it is zero, so a larger spin here doesn't mean a larger real moment.", "r²SCAN puts the filled 5f levels of plutonium too high and the empty ones too low, so the real gap may be much wider than r²SCAN's."], "caution": "Some of these results are doubtful; see the notes after them.", "values": {"magnetic_order": "ferromagnetic", "kind_of_order_is_decided_in_this_method": false, "net_moment_μB_per_formula_unit": 5.0, "magnetisation_T": 0.17, "site_moments_μB": {"Pu": 4.82}, "with_spin_orbit": {"sizes_of_spin_moments_μB": {"Pu": 4.64}, "net_spin_moment_μB_per_formula_unit": 4.86}, "without_it_on_the_same_k_points": {"sizes_of_spin_moments_μB": {"Pu": 4.82}, "net_spin_moment_μB_per_formula_unit": 5.0}, "list_of_orders": [{"order": "spins opposed in all of the Pu–Pu pairs at 7.23 Å and none at 8.03 Å", "energy_meV_per_magnetic_atom": -2.4}, {"order": "spins opposed in half of the Pu–Pu pairs at 7.23 Å and none at 8.03 Å", "energy_meV_per_magnetic_atom": -0.5}, {"order": "spins opposed in all of the Pu–Pu pairs at 7.23 Å and all at 8.03 Å", "energy_meV_per_magnetic_atom": -0.5}, {"order": "parallel spins", "energy_meV_per_magnetic_atom": 0}]}, "structure": {"cell": {"a": 7.257, "b": 12.516, "c": 8.029, "beta": 107.43}, "sites": [["Tl", "2a", 0, 0, 0], ["Tl", "4g", 0, 0.3342, 0], ["Y", "4h", 0, 0.1667, 0.5], ["Pu", "2d", 0, 0.5, 0.5], ["Se", "4i", 0.2298, 0, 0.7063], ["Se", "8j", 0.2385, 0.3309, 0.7075]], "relaxed_in": "r²SCAN+rVV10", "starting_structure": "a calculated one from the Alexandria database"}, "ground_state": {"method": "r²SCAN+rVV10", "program": "dft", "energy_above_hull_meV_per_atom": 0}, "notes_on_the_results": {"notes": ["By their coarse meshes of k-points, the list's energies can be several meV off.", "The magnetic order is undecided, since the lowest states are too close to rank with confidence. One of them has opposed spins and no net moment, and the values are for another.", "No state is clearly lower than this one, of those found from six collinear starts. The list's distances and energies, per Pu, are from rougher runs with fewer k-points, on the structure relaxed from parallel spins. With the two compared states relaxed and with the full k-points, the best other state lies 0.1 meV per Pu lower. That is so slight that parallel spins are shown by convention. The list leaves out further states, from 0.0 up."]}}